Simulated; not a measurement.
{"formula": "Na2ZnGe2Se6", "space_group": "I4/mcm", "property": "the gap and the moments in HISS, a hybrid with two range separations", "method": {"name": "a middle-range hybrid, starting from the crystal as relaxed in r²SCAN+rVV10", "program": "dft", "run_in": "HISS", "in_general": "HISS has exact exchange only at middle range (Lucero et al., 2012). Spin–orbit coupling and zero-point motion are left out. Allowing for those, in our tests it usually beat HSE06 in main-group semiconductors above 1.5 eV (tetrahedral ones mostly within 0.3), copper and silver halides, and wide-gap ionic crystals, though there it stays too narrow. Narrower gaps were too wide, and transition-metal oxides' by up to 3 eV. The DFT code gives the levels and the moments, and our own scripts find the band edges among them.", "caveats": ["The authors of HISS fitted its three parameters partly to the band gaps of a small set of solids, and this crystal may have been among them."]}, "notes": ["The DFT code calculated the crystal as relaxed in r²SCAN+rVV10, with no atom moved, in HISS, which has exact exchange only at middle range, on PBE: at most 36%, where two electrons are 0.8 Å apart, and none where they meet or are far apart."], "structure": {"cell": {"a": 7.745, "c": 18.72}, "sites": [["Na", "8f", 0, 0, 0.1163], ["Zn", "4b", 0, 0.5, 0.25], ["Ge", "8g", 0, 0.5, 0.0857], ["Se", "8h", 0.164, 0.664, 0], ["Se", "16l", 0.1691, 0.6691, 0.3379]], "relaxed_in": "r²SCAN+rVV10", "starting_structure": "a measured one from the Crystallography Open Database"}, "values": {"band_gap_by_HISS_in_eV": 2.57, "excess_of_the_least_direct_gap_over_the_band_gap_by_HISS_in_eV": 0.19}, "notes_on_the_results": {"notes": ["Band gap (HISS): 2.57 eV, indirect, from a point near k = (0.22, 0.22, 0) to the zone-boundary point k = (0, 0, 1). The least direct gap is 2.76 eV, at the zone-boundary point k = (0, 0, 1). r²SCAN+rVV10's own gap is 1.62 eV, and its least direct gap is 1.74 eV. Here k is in the reciprocal axes of the conventional cell."]}, "run_times": {"this_calculation": ["HISS single point with band energies (22 atoms, 3×3×3 k-mesh, bands at 7 k-points): 6.8 min on 16 vCPUs (AMD EPYC)."]}}